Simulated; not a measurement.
{"formula": "RhPt6Sn", "space_group": "P4/mmm", "property": "relaxed structure and formation energy", "method": {"name": "r²SCAN", "program": "our DFT code", "known_error": "On alloys and other crystals with few anions or none in our tests, it missed measured formation enthalpies by 0.05 eV per atom and volumes by 1.5% on average. Its competing phases and elements may have used any of our builds. Put on one zero, their energies agreed within 0.13 meV per atom in nine of ten, but about one magnetic run in fifty ended in another state."}, "notes": ["A learned potential took the relaxation's first steps, and DFT finished it. No distortion of lower symmetry was looked for, except any that an order of spins or orbitals brings, so the crystal may be unstable against one.", "The values with spin–orbit coupling rest on a further run, with no atom moved and the spins started along c. All the others leave it out. In our tests on six compounds, our DFT code and VASP differed by 0.01 eV per atom on average in the coupling's effect on the formation energy.", "The hull is built from a list of measured and predicted phases of these elements, in the same method. Most of those were relaxed by a learned potential and then loosely by DFT, which in a few left the potential's cell as it was.", "In our tests the cohesive energies of 22 transition metals missed by 0.4 eV per atom on average, and a compound carries its elements' errors in proportion.", "The states at the Fermi level are averaged over about 0.1 eV.", "A label such as Pt1 counts that element's sites, in the structure's order.", "The formation energy is relative to fcc Rh, fcc Pt and grey Sn.", "Our list of phases has no other structure of this formula, so none was compared.", "r²SCAN puts grey tin, the reference for Sn, about 0.1 eV per atom too far below white tin, the metal (against the real difference in Mehl et al., arXiv:2010.07168). So a metal's formation energy can be about 0.1 eV too high for each Sn atom, as our fit to measured intermetallics also finds, with a wide scatter. That changes its energy above the hull only where elemental Sn is a competing phase.", "The magnetic orders were compared without spin–orbit coupling, which is strong on Rh, and can change which is lowest.", "r²SCAN can give a metal moments that are too large, or that the real one lacks, and can choose the wrong order."], "values": {"formation_energy_eV_per_atom": -0.158, "energy_above_hull_meV_per_atom": 51, "cohesive_energy_eV_per_atom": 5.51, "band_gap_eV": 0.0, "states_at_fermi_level_per_eV_per_atom": 0.97, "unenhanced_sommerfeld_coefficient_mJ_per_K2_per_mol_of_atoms": 2.29, "density_g_per_cm3": 18.44, "volume_Å3_per_atom": 15.67, "magnetic_order": "antiferromagnetic", "kind_of_order_is_decided_in_this_method": true, "net_moment_μB_per_formula_unit": 0.0, "formation_energy_with_spin_orbit_eV_per_atom": -0.14, "band_gap_with_spin_orbit_eV": 0.0, "states_at_fermi_level_with_spin_orbit_per_eV_per_atom": 0.94, "dimensions_of_bonding": 3, "is_polar": false, "nearest_neighbours_Å": {"Pt–Pt": 2.77, "Rh–Pt": 2.77, "Pt–Sn": 2.81}, "neighbours": {"Rh": "12 Pt (8 at 2.77 and 4 at 2.81 Å) [cuboctahedron]", "Pt1": "8 Pt at 2.77 Å and 4 Rh at 2.81 Å [cuboctahedron]", "Pt2": "4 Sn at 2.81 Å and 8 Pt at 2.84 Å [cuboctahedron]", "Pt3": "2 Rh at 2.77 Å, 8 Pt (2 at 2.77, 4 at 2.81 and 2 at 2.84 Å) and 2 Sn at 2.84 Å [cuboctahedron]", "Sn": "12 Pt (4 at 2.81 and 8 at 2.84 Å) [cuboctahedron]"}, "shortest_distances_of_other_pairs_Å": {"Rh–Sn": 3.97, "Rh–Rh": 3.97, "Sn–Sn": 3.97}, "lowest_mixture_of_other_formulas": [{"formula": "RhPt3", "space_group": "I4/mmm", "share_of_atoms": 0.5, "formation_energy_eV_per_atom": -0.025, "structure_is_from": "the Materials Project"}, {"formula": "Pt3Sn", "space_group": "Pm-3m", "share_of_atoms": 0.5, "formation_energy_eV_per_atom": -0.393, "structure_is_from": "the Materials Project"}], "energy_above_that_mixture_meV_per_atom": 51}, "structure": {"cell": {"a": 3.974, "c": 7.939}, "sites": [["Rh", "1a", 0, 0, 0], ["Pt", "1c", 0.5, 0.5, 0], ["Pt", "1d", 0.5, 0.5, 0.5], ["Pt", "4i", 0, 0.5, 0.2436], ["Sn", "1b", 0, 0, 0.5]], "relaxed_in": "r²SCAN", "before_relaxation": {"source": "a calculated one from the Alexandria database", "space_group": "P4/mmm", "cell": {"a": 3.988, "c": 8.052}, "sites": [["Rh", "1a", 0, 0, 0], ["Pt", "1c", 0.5, 0.5, 0], ["Pt", "1d", 0.5, 0.5, 0.5], ["Pt", "4i", 0, 0.5, 0.2448], ["Sn", "1b", 0, 0, 0.5]]}}, "run_times": {"relaxation_and_ground_state": ["The learned potential PET-MAD, first guess at the structure, which DFT may not use (8 atoms): 13 s on 4 vCPUs (AMD EPYC).", "Our DFT code, r²SCAN single point, 8 runs: from 10 s (8 atoms, 64 k-points, spin-polarised) to 33 s (16 atoms, 192 k-points, spin-polarised, light settings) on 4 vCPUs (AMD EPYC), summing to 2.6 min.", "Our DFT code, r²SCAN single point, 5 runs (16 atoms, spin-polarised): from 11 s (200 k-points, light settings) to 32 s (392 k-points) on 16 vCPUs (AMD EPYC), summing to 89 s.", "Our DFT code, r²SCAN relaxation, 4 runs (spin-polarised): from 14 s (8 atoms, 294 k-points, 5 steps) to 36 s (16 atoms, 392 k-points, 4 steps) on 16 vCPUs (AMD EPYC), summing to 1.8 min.", "Our DFT code, r²SCAN single point with band energies (16 atoms, 392 k-points, bands at 111 k-points, spin-polarised): 44 s on 16 vCPUs (AMD EPYC).", "Our DFT code, r²SCAN single point with density of states (16 atoms, 98 k-points, 784-point k-mesh for the density of states, spin-polarised): 26 s on 16 vCPUs (AMD EPYC).", "Our DFT code, r²SCAN+SOC single point with density of states (16 atoms, 98 k-points, 784-point k-mesh for the density of states): 79 s on 16 vCPUs (AMD EPYC).", "Together these used 1.7 vCPU-hours."]}}